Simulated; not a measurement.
{"formula": "C13H12Br2N2OZn", "space_group": "P-1", "property": "relaxed structure and formation energy", "method": {"name": "r²SCAN+rVV10", "program": "dft", "known_error": "On molecular and organic crystals with hydrogen in our tests, none with a Hubbard U, it put 14 formation energies 0.1 eV per atom below their measured enthalpies, and made volumes 5% too small, on average. Its competing phases and elements may have used any of our builds. Put on one zero, their energies agreed within 0.13 meV per atom in nine of ten, but about one magnetic run in fifty ended in another state."}, "notes": ["The hull is built from a list of measured and predicted phases of these elements, in the same method. Most of those were relaxed by a learned potential and then loosely by DFT, which in a few left the potential's cell as it was.", "The formation energy leaves out zero-point energy, which matters with so much hydrogen.", "The cohesive energy is relative to free atoms, and not to free molecules.", "An organic compound can lie far above the hull and still keep, since its bonds change only over high barriers.", "The groups are judged by their atoms' distances, and leave out bonds to metals.", "A label such as N1 counts that element's sites, in the structure's order.", "The formation energy is relative to N₂ molecules, H₂ molecules, hcp Zn, graphite, O₂ molecules and solid Br₂.", "Our list of phases has no other structure of this formula, so none was compared.", "In a crystal of molecules, the gap in r²SCAN+rVV10 was typically 35 to 45% narrower than by G₀W₀ in our tests."], "structure": {"cell": {"a": 7.12, "b": 8.022, "c": 12.641, "alpha": 85.46, "beta": 81.95, "gamma": 83.39}, "sites": [["N", "2i", 0.0455, 0.1676, 0.2326], ["N", "2i", 0.1752, 0.273, 0.4289], ["H", "2i", -0.0123, 0.1949, 0.0774], ["H", "2i", 0.028, 0.4742, 0.8835], ["H", "2i", 0.1021, 0.401, 0.6787], ["H", "2i", 0.1679, 0.9146, 0.6625], ["H", "2i", 0.1851, 0.9053, 0.8314], ["H", "2i", 0.1877, 0.1928, 0.8398], ["H", "2i", 0.212, 0.7147, 0.3236], ["H", "2i", 0.2682, 0.8349, 0.4905], ["H", "2i", 0.3181, 0.4899, 0.0517], ["H", "2i", 0.3427, 0.3835, 0.5179], ["H", "2i", 0.3418, 0.0189, 0.069], ["H", "2i", 0.5026, 0.7375, 0.0273], ["Zn", "2i", 0.387, 0.2393, 0.3051], ["C", "2i", 0.0059, 0.2141, 0.4254], ["C", "2i", 0.0332, 0.899, 0.8561], ["C", "2i", 0.0365, 0.2083, 0.8696], ["C", "2i", 0.04, 0.8508, 0.67], ["C", "2i", 0.0537, 0.6334, 0.1059], ["C", "2i", 0.0697, 0.3462, 0.6088], ["C", "2i", 0.0668, 0.931, 0.1173], ["C", "2i", 0.103, 0.7175, 0.3929], ["C", "2i", 0.1351, 0.7843, 0.4858], ["C", "2i", 0.2051, 0.3375, 0.5186], ["C", "2i", 0.2477, 0.6136, 0.0688], ["C", "2i", 0.2611, 0.9109, 0.0788], ["C", "2i", 0.351, 0.7526, 0.0553], ["O", "2i", 0.1979, 0.2438, 0.2017], ["Br", "2i", 0.4175, 0.545, 0.7287], ["Br", "2i", 0.4775, 0.0431, 0.6802]], "relaxed_in": "r²SCAN+rVV10", "before_relaxation": {"source": "a measured one from the Crystallography Open Database", "space_group": "P-1", "cell": {"a": 7.267, "b": 8.114, "c": 12.925, "alpha": 87.86, "beta": 80.79, "gamma": 84.42}, "sites": [["N", "2i", 0.053, 0.167, 0.2338], ["N", "2i", 0.1746, 0.2669, 0.4283], ["H", "2i", 0.0042, 0.1764, 0.0814], ["H", "2i", 0.0193, 0.4542, 0.8829], ["H", "2i", 0.0867, 0.3862, 0.6688], ["H", "2i", 0.1418, 0.9117, 0.6646], ["H", "2i", 0.1565, 0.9048, 0.8391], ["H", "2i", 0.1606, 0.1886, 0.841], ["H", "2i", 0.2002, 0.7134, 0.3381], ["H", "2i", 0.2515, 0.8234, 0.4957], ["H", "2i", 0.2962, 0.5092, 0.0494], ["H", "2i", 0.3193, 0.3701, 0.5226], ["H", "2i", 0.3346, 0.001, 0.0636], ["H", "2i", 0.4736, 0.7354, 0.0255], ["Zn", "2i", 0.3895, 0.2342, 0.3058], ["C", "2i", 0.0058, 0.2141, 0.4242], ["C", "2i", 0.0195, 0.8992, 0.8571], ["C", "2i", 0.031, 0.204, 0.8686], ["C", "2i", 0.0359, 0.8498, 0.6718], ["C", "2i", 0.0527, 0.6383, 0.1065], ["C", "2i", 0.0639, 0.3399, 0.6061], ["C", "2i", 0.0743, 0.9313, 0.1161], ["C", "2i", 0.1051, 0.7176, 0.3979], ["C", "2i", 0.1353, 0.7823, 0.4908], ["C", "2i", 0.2019, 0.3305, 0.5186], ["C", "2i", 0.2386, 0.6169, 0.0669], ["C", "2i", 0.2621, 0.9088, 0.0754], ["C", "2i", 0.3436, 0.7516, 0.0521], ["O", "2i", 0.2084, 0.2399, 0.2051], ["Br", "2i", 0.4169, 0.5504, 0.721], ["Br", "2i", 0.4749, 0.0407, 0.6788]]}}, "values": {"formation_energy_eV_per_atom": -0.126, "energy_above_hull_meV_per_atom": 255, "cohesive_energy_eV_per_atom": 4.81, "band_gap_eV": 2.51, "gap_is_direct": true, "least_direct_gap_eV": 2.51, "density_g_per_cm3": 2.05, "volume_Å3_per_atom": 11.43, "magnetic_order": "none", "covalent_groups_of_non_metals_per_formula_unit": {"C13H12N2O": 1}, "dimensions_of_bonding": 0, "is_polar": false, "nearest_neighbours_Å": {"H–C": 1.08, "N–C": 1.3, "N–O": 1.3, "C–C": 1.39, "Zn–O": 2.0, "Zn–Br": 2.32}, "neighbours": {"N1": "2 C at 1.30 and 1.48 Å and 1 O at 1.30 Å", "N2": "2 C at 1.34 and 1.35 Å (119° apart) and 1 Zn at 2.03 Å", "H1, H2, H3, H4, H5, H6, H7, H8, H9, H10, H11 and H12": "1 C at 1.08 to 1.09 Å", "Zn": "1 O at 2.00 Å, 1 N at 2.03 Å (O–Zn–N 91°) and 2 Br at 2.32 and 2.36 Å [ZnONBr₂ tetrahedron, angles 91 to 120°]", "C1": "1 N at 1.35 Å and 2 C at 1.40 and 1.44 Å", "C2": "2 H at 1.09 Å (110° apart), 1 N at 1.48 Å and 1 C at 1.50 Å (N–C–C 111°)", "C3, C5, C6, C8, C9, C11, C12 and C13": "1 H at 1.08 to 1.09 Å and 2 C at 1.39 to 1.40 Å (C–C–C 119 to 120°)", "C4 and C10": "1 H at 1.08 Å, 1 N at 1.30 to 1.34 Å and 1 C at 1.39 to 1.44 Å (N–C–C 123 to 128°)", "C7": "3 C (1 at 1.39, 1 at 1.40 and 1 at 1.50 Å)", "O": "1 N at 1.30 Å and 1 Zn at 2.00 Å (N–O–Zn 118°)", "Br1 and Br2": "1 Zn at 2.32 to 2.36 Å"}, "lowest_mixture_of_other_formulas": [{"formula": "NH4Br", "space_group": "P-43m", "share_of_atoms": 0.387, "formation_energy_eV_per_atom": -0.6, "structure_is_from": "the Materials Project"}, {"formula": "C", "share_of_atoms": 0.387}, {"formula": "CH4", "space_group": "I-43m", "share_of_atoms": 0.161, "formation_energy_eV_per_atom": -0.258, "structure_is_from": "the Materials Project"}, {"formula": "ZnO", "space_group": "P6_3mc", "share_of_atoms": 0.065, "formation_energy_eV_per_atom": -1.665, "structure_is_from": "the Materials Project"}], "energy_above_that_mixture_meV_per_atom": 255}, "measured": ["Measured at 200 K: a = 7.267 Å, b = 8.114 Å, c = 12.925 Å, α = 87.86°, β = 80.79° and γ = 84.42° (Merino et al., Organic & Biomolecular Chemistry, 2003; COD 7151472). The relaxed volume is 5.3% smaller. In the measured cell, the relaxed fractional coordinates put every atom but H within 0.11 Å of its measured place, and every H within 0.23 Å. A measured place of H is often rough, above all where it was found with X-rays, which hardly see H and put it too near the atom that it is bonded to."], "notes_on_the_results": {"notes": ["DFT reaches this structure both by itself and after a learned potential has taken the relaxation's first steps. No distortion of lower symmetry was looked for, except any that an order of spins or orbitals brings, so the crystal may be unstable against one.", "Its volume ends 5% smaller than in the measured structure from which it began. The calculation leaves out thermal and zero-point expansion.", "The strongest bonds, judged by their lengths, form separate ZnC₁₃ON₂H₁₂Br₂ groups, and the shortest contact between those is H–H at 2.31 Å. Between atoms other than H it is C–C at 3.31 Å.", "No moments survive from a start with parallel spins.", "The band gap is direct, at the zone-boundary point k = (0.5, 0.5, 0). The conduction bands are as low at the zone-boundary point k = (0.5, 0.5, 0.5), to within 0.01 eV. Here k is in the reciprocal axes of the conventional cell."]}, "run_times": {"relaxation_and_ground_state": ["The learned potential PET-MAD, first guess at the structure, which DFT may not use (62 atoms): 65 s on 4 vCPUs (AMD EPYC).", "r²SCAN+rVV10 single point, 2 runs (62 atoms, 18 k-points, spin-polarised): 13 to 29 s each on 16 vCPUs.", "r²SCAN+rVV10 relaxation, 4 runs (62 atoms): from 16 s (12 k-points, 6 steps) to 35 s (12 k-points, 11 steps) on 16 vCPUs, summing to 1.9 min.", "r²SCAN+rVV10 single point with band energies, 2 runs (62 atoms, 18 k-points): 19 s (bands at 45 k-points) and 27 s (bands at 87 k-points) on 16 vCPUs (AMD EPYC).", "Together these used 59 vCPU-minutes."]}}